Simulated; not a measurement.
{"formula": "BaAg2ZnIn", "space_group": "Imm2", "property": "Bader charges", "method": {"name": "r²SCAN, with Bader's analysis of the density", "program": "our DFT code", "known_error": "In our tests on over 100 crystals, our DFT code's and VASP's mean charges of an element differed by 0.01 e in the median, and by about 0.3 e at most, in perchlorates, where our DFT code's match a calculation with all the electrons."}, "notes": ["Sites are numbered by element in the order of the structure's list, and are given only where an element's atoms differ by 0.05 e or more.", "A Bader charge is not an oxidation state: in a salt it's usually smaller, and in an alloy it also counts how the atoms share the space.", "Our own script averages the atoms' charges, and gives any maximum of the density on a bond between two like atoms of a non-metal or metalloid to those atoms.", "Electrons between the atoms, as in an electride, count as an atom's unless the density has a maximum there."], "structure": {"cell": {"a": 4.582, "b": 4.685, "c": 11.613}, "sites": [["Ba", "2a", 0, 0, 0], ["Ag", "2a", 0, 0, 0.3905], ["Ag", "2b", 0, 0.5, 0.2442], ["Zn", "2a", 0, 0, 0.6207], ["In", "2b", 0, 0.5, 0.748]], "relaxed_in": "r²SCAN", "starting_structure": "a calculated one from the Alexandria database"}, "values": {"mean_charges_e": {"Ba": 1.28, "Ag": -0.49, "Zn": -0.2, "In": -0.09}, "charges_of_unlike_sites_e": {"Ag1": -0.59, "Ag2": -0.4}, "mean_basin_volumes_Å3": {"Ba": 27.7, "Ag": 25.2, "Zn": 20.4, "In": 26.1}}, "ground_state": {"method": "r²SCAN", "program": "our DFT code", "energy_above_hull_meV_per_atom": 54, "magnetic_order": "none"}, "run_times": {"this_property": ["Our DFT code, r²SCAN single point with Bader charges (5 atoms, 864 k-points): 31 s on 4 vCPUs (AMD EPYC)."]}}